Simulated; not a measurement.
{"formula": "Ti4VRu3", "space_group": "Pmmm", "property": "altermagnetism and spin splitting", "method": {"name": "r²SCAN", "program": "dft", "known_error": "Its classing of a given order agreed with a second analysis for all 137 antiferromagnets in our tests, so it is as sure as the calculated order and structure."}, "notes": ["In the calculated order, spins are opposed in all of the V–V pairs at 3.09 Å and in none at 4.36 Å. The real crystal's pattern can be another.", "The remaining notes are on the crystal's structure and ground state.", "r²SCAN can give a metal moments that are too large, or that the real one lacks, and can choose the wrong order."], "structure": {"cell": {"a": 3.085, "b": 4.361, "c": 8.75}, "sites": [["Ti", "1a", 0, 0, 0], ["Ti", "1c", 0, 0, 0.5], ["Ti", "2r", 0, 0.5, 0.2565], ["V", "1f", 0.5, 0.5, 0], ["Ru", "1h", 0.5, 0.5, 0.5], ["Ru", "2s", 0.5, 0, 0.2496]], "relaxed_in": "r²SCAN", "starting_structure": "a calculated one from the Alexandria database"}, "values": {"is_altermagnet": false, "largest_spin_moment_within_a_sphere_μB": 1.9}, "ground_state": {"method": "r²SCAN", "program": "dft", "energy_above_hull_meV_per_atom": 0, "magnetic_order": "antiferromagnetic"}, "notes_on_the_results": {"notes": ["It isn't an altermagnet, since a translation takes one spin's atoms to the other's, which makes the two spins' bands the same at every k-point. None of the orders that were searched is one."]}}